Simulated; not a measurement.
{"material": "amorphous SiO₂/largely crystalline HfO₂ with an oxide layer of 75% Ag and 25% Mo", "family": "dipole layers between amorphous silica and largely crystalline hafnia", "design": {"dopant": "Mo", "codopant": "Ag", "share": 75}, "added_cations_1e14_per_cm2": {"Ag": 5.44, "Mo": 1.81}, "method": "Learned potentials made this structure. NEP89 quenched the two films, and PET-MAD relaxed them, and then, with every mass set to 25 u, melted the middle of the stack at 5000 K, held it at 3200 K for 4.5 ps, cooled it to 1400 K in 9 ps and then to 100 K, and relaxed it. r²SCAN at 500 eV (PAW, Γ point, dipole correction) then relaxed it for up to 12 steps, towards 0.12 eV/Å. Atoms tagged 0 stayed where the potentials put them, and those tagged 2 moved as one body. The undoped stacks' and crystalline oxides' values were calculated beforehand in the DFT code, with the same PAW files. A threshold shift is the vacuum step of a blank, which is the same stack with a layer of HfO₂, less this stack's.", "check_against_measurements": "This method missed its check: for six elements, differences between mean shifts were 0.32 V off, where 0.25 was allowed and predicting no change gives 0.44. That supports a large change's direction, and not its size. The other quantities are unchecked. No measured shift was compared for Ag. No measured shift was compared for Mo.", "limits": "There is no silicon channel, gate metal or fixed charge, and the layer was put at the interface by hand. The potentials have no explicit long-range electrostatics. PET-MAD's energies favour large dipoles more than r²SCAN's do, so it probably exaggerates differences between layers. The slab's free faces can set its gap. The melt's height is fixed by an assumed volume for each oxide, which the added thickness mostly repeats.", "note": "This is one small glass. Its step scatters from glass to glass by 0.6 to 1.2 V, depending on the layer, so only the mean of many is a prediction. A state's shares are as the DFT code divides it among the atoms, and another division would give other shares.", "zero_of_the_shifts": "The blank only adds HfO₂ to HfO₂, which should shift nothing, yet its vacuum step lies 0.26 ± 0.05 V from that of the stack with no layer, for an unknown cause. So the zero of these shifts is unsure by about that much, and those from the blank were mostly more negative than the measured ones.", "threshold_shift_of_all_cells_V": {"mean": -0.892, "standard_error": 0.084, "cells": 124, "mean_from_the_stack_with_no_layer": -0.617}, "r2SCAN": {"vacuum_step_hafnia_less_silica_eV": -0.41, "slab_gap_eV": 1.558, "highest_filled_state_shares": {"O": 0.46, "Si": 0.0, "Hf": 0.02, "Ag": 0.51, "Mo": 0.01}, "lowest_empty_state_shares": {"O": 0.33, "Si": 0.02, "Hf": 0.03, "Ag": 0.6, "Mo": 0.01}, "threshold_shift_V": -1.139, "largest_force_left_eV_per_angstrom": 0.537, "dopants": {"Ag": {"effective_coordination_number": 2.79, "oxygen_bond_angstrom": 2.255, "share_of_its_oxygens_on_Si": 0.27, "share_of_its_oxygens_on_Hf": 0.55}, "Mo": {"effective_coordination_number": 4.12, "oxygen_bond_angstrom": 1.793, "share_of_its_oxygens_on_Si": 0.11, "share_of_its_oxygens_on_Hf": 0.56}}, "Si_O_Si_bridges": 47, "oxygens_on_one_Si": 2, "O_O_bonds": 0}, "structure_from_the_learned_potentials": {"cell_angstrom": [10.5, 10.5, 29.0], "elements": "O O Si O O O O O O O Si O O O Si Si O O Si Si O O Si Si O O Si O Si Si O Si Si Si Si Si O Si Si O Si O Si O O O O O Si O O O O O O Si O O O O O O O Si O O Si O O O O O Hf O O Hf O O O O O Hf Hf Hf O Hf O O O O Hf O O O Hf O O Hf Hf O O O O O O O Hf O O O Hf Hf Hf O O O O O O O O Hf O O O Hf Hf Hf O Hf O Hf O O Hf O O O O Hf Hf Hf O O Ag Ag O O O O Ag Mo Ag O O Ag O Mo O O Ag", "tags": "01011101001011010000100101111100011100000000010100001111011111011111100021121221221111222221221111221121121221112112212122112112122221121122122111111111111111111", "positions_angstrom": [[8.918, 8.432, 8.277], [3.048, 10.391, 12.166], [9.775, 1.052, 7.043], [7.607, 10.055, 10.011], [9.569, 8.698, 11.044], [5.403, 0.725, 10.97], [4.837, 8.443, 7.875], [9.471, 6.513, 12.701], [6.283, 1.078, 8.491], [0.777, 1.049, 6.456], [5.96, 8.012, 12.927], [5.702, 6.305, 5.447], [0.88, 0.008, 10.769], [4.939, 6.697, 9.884], [7.134, 6.383, 6.319], [1.424, 10.341, 12.305], [3.78, 4.45, 5.192], [2.109, 9.531, 5.331], [1.842, 8.138, 6.173], [5.511, 2.351, 7.845], [7.582, 8.325, 12.977], [2.535, 3.349, 7.146], [4.111, 5.93, 5.842], [7.816, 3.863, 10.254], [6.579, 3.515, 7.622], [0.837, 9.167, 13.213], [0.506, 1.287, 9.856], [3.849, 5.167, 11.61], [8.628, 7.672, 11.913], [8.465, 8.698, 9.795], [4.159, 5.885, 7.466], [8.142, 3.76, 7.345], [2.794, 3.078, 8.715], [0.754, 2.654, 12.367], [2.404, 4.62, 11.158], [10.078, 5.118, 12.113], [8.94, 2.442, 6.744], [2.239, 0.499, 6.029], [9.228, 8.556, 6.686], [8.087, 7.658, 5.917], [5.133, 6.892, 8.31], [8.111, 5.044, 6.32], [3.501, 2.99, 5.881], [4.367, 2.756, 8.914], [4.866, 2.257, 6.371], [10.467, 2.386, 10.949], [2.849, 6.98, 5.524], [6.372, 4.595, 10.548], [3.508, 9.333, 8.204], [3.264, 0.193, 7.31], [6.653, 6.576, 7.861], [2.259, 8.384, 7.742], [7.734, 7.375, 10.523], [1.033, 5.49, 11.459], [2.215, 3.233, 11.979], [4.285, 10.058, 11.192], [0.204, 7.961, 6.229], [2.408, 4.39, 9.564], [7.526, 2.263, 10.474], [5.873, 6.442, 12.447], [5.123, 8.838, 11.836], [0.941, 1.245, 13.118], [8.663, 4.085, 8.856], [6.726, 0.909, 10.04], [3.608, 9.683, 9.764], [8.84, 4.538, 11.291], [5.31, 5.698, 11.102], [1.865, 1.854, 9.199], [10.431, 3.864, 13.156], [9.102, 10.183, 6.434], [2.8, 1.732, 5.098], [9.939, 0.973, 8.663], [10.358, 8.004, 23.475], [5.079, 7.879, 20.014], [8.578, 2.61, 20.161], [6.857, 2.756, 23.477], [1.555, 5.142, 20.239], [1.61, 4.049, 23.849], [3.357, 1.281, 22.088], [7.032, 10.349, 18.327], [10.356, 9.255, 21.891], [3.357, 2.755, 23.475], [5.316, 1.057, 18.343], [10.361, 8.918, 19.745], [1.61, 6.409, 16.314], [8.555, 6.354, 18.43], [8.608, 1.61, 23.902], [3.357, 6.532, 22.09], [6.858, 6.531, 22.089], [8.606, 9.299, 23.849], [8.608, 5.419, 22.377], [8.669, 10.363, 20.292], [10.358, 6.533, 22.086], [1.606, 1.608, 23.9], [1.395, 1.049, 18.472], [6.775, 5.114, 18.284], [10.251, 10.295, 18.21], [10.347, 3.762, 19.766], [3.358, 8.005, 23.476], [5.107, 1.609, 23.901], [1.51, 10.39, 20.218], [10.258, 7.609, 18.14], [10.357, 1.282, 22.089], [3.316, 0.276, 18.434], [6.892, 7.632, 18.195], [5.108, 6.859, 23.901], [5.184, 6.474, 18.51], [6.856, 9.254, 21.893], [10.356, 4.006, 21.895], [5.189, 10.43, 20.165], [6.901, 8.95, 19.786], [8.604, 1.174, 18.747], [6.859, 8.004, 23.476], [1.76, 7.915, 19.636], [10.368, 5.058, 18.256], [5.103, 4.05, 23.85], [8.604, 4.051, 23.851], [5.037, 6.702, 16.364], [6.858, 1.282, 22.09], [4.934, 2.662, 19.641], [8.61, 6.858, 23.902], [5.107, 0.168, 22.376], [8.625, 7.831, 20.018], [1.821, 2.68, 19.576], [3.357, 4.005, 21.891], [3.37, 3.984, 19.825], [6.817, 3.738, 19.733], [1.606, 0.169, 22.374], [5.132, 5.159, 20.255], [5.107, 5.419, 22.377], [5.106, 9.299, 23.85], [8.606, 0.17, 22.376], [6.857, 4.004, 21.893], [8.709, 6.104, 16.377], [3.415, 9.169, 19.726], [1.605, 9.299, 23.847], [3.359, 5.349, 18.332], [8.611, 5.108, 20.159], [3.357, 9.253, 21.892], [10.357, 2.755, 23.477], [1.448, 6.355, 18.278], [1.606, 5.419, 22.377], [1.606, 6.859, 23.901], [6.99, 2.324, 18.196], [9.337, 8.181, 15.973], [10.441, 4.963, 15.47], [5.428, 8.277, 14.414], [1.709, 1.283, 16.408], [2.554, 3.631, 14.916], [2.953, 8.955, 15.405], [1.164, 7.503, 14.564], [3.167, 2.134, 15.623], [6.923, 6.215, 15.257], [3.888, 1.205, 14.412], [5.168, 10.104, 16.596], [3.589, 5.407, 15.471], [3.816, 8.136, 17.88], [4.467, 8.579, 16.102], [4.352, 2.389, 16.945], [10.228, 2.323, 18.258], [0.733, 10.188, 15.235]]}, "structure_after_r2SCAN": {"cell_angstrom": [10.5, 10.5, 29.0], "elements": "O O Si O O O O O O O Si O O O Si Si O O Si Si O O Si Si O O Si O Si Si O Si Si Si Si Si O Si Si O Si O Si O O O O O Si O O O O O O Si O O O O O O O Si O O Si O O O O O Hf O O Hf O O O O O Hf Hf Hf O Hf O O O O Hf O O O Hf O O Hf Hf O O O O O O O Hf O O O Hf Hf Hf O O O O O O O O Hf O O O Hf Hf Hf O Hf O Hf O O Hf O O O O Hf Hf Hf O O Ag Ag O O O O Ag Mo Ag O O Ag O Mo O O Ag", "tags": "01011101001011010000100101111100011100000000010100001111011111011111100021121221221111222221221111221121121221112112212122112112122221121122122111111111111111111", "positions_angstrom": [[8.918, 8.432, 8.277], [3.145, 10.34, 12.192], [9.775, 1.052, 7.043], [7.623, 10.043, 9.999], [9.608, 8.704, 11.027], [5.432, 0.751, 10.96], [4.837, 8.443, 7.875], [9.523, 6.485, 12.679], [6.283, 1.078, 8.491], [0.777, 1.049, 6.456], [6.017, 7.992, 12.767], [5.702, 6.305, 5.447], [0.966, -0.019, 10.763], [4.935, 6.643, 9.868], [7.134, 6.383, 6.319], [1.514, 10.307, 12.308], [3.78, 4.45, 5.192], [2.109, 9.531, 5.331], [1.842, 8.138, 6.173], [5.511, 2.351, 7.845], [7.631, 8.291, 12.929], [2.535, 3.349, 7.146], [4.111, 5.93, 5.842], [7.861, 3.84, 10.272], [6.579, 3.515, 7.622], [0.966, 9.101, 13.19], [0.534, 1.249, 9.855], [3.891, 5.101, 11.603], [8.701, 7.641, 11.887], [8.487, 8.692, 9.798], [4.159, 5.885, 7.466], [8.142, 3.76, 7.345], [2.794, 3.078, 8.715], [0.794, 2.589, 12.36], [2.438, 4.568, 11.166], [10.136, 5.067, 12.15], [8.94, 2.442, 6.744], [2.239, 0.499, 6.029], [9.228, 8.556, 6.686], [8.087, 7.658, 5.917], [5.133, 6.892, 8.31], [8.111, 5.044, 6.32], [3.501, 2.99, 5.881], [4.367, 2.756, 8.914], [4.866, 2.257, 6.371], [10.483, 2.327, 10.955], [2.849, 6.98, 5.524], [6.412, 4.556, 10.534], [3.508, 9.333, 8.204], [3.264, 0.193, 7.31], [6.653, 6.576, 7.861], [2.259, 8.384, 7.742], [7.798, 7.34, 10.5], [1.088, 5.45, 11.498], [2.253, 3.161, 11.948], [4.344, 10.056, 11.157], [0.204, 7.961, 6.229], [2.406, 4.386, 9.563], [7.578, 2.239, 10.467], [5.921, 6.406, 12.388], [5.254, 8.792, 11.598], [1.012, 1.192, 13.12], [8.663, 4.085, 8.856], [6.753, 0.905, 10.034], [3.606, 9.724, 9.746], [8.9, 4.492, 11.309], [5.335, 5.644, 11.076], [1.868, 1.848, 9.175], [10.503, 3.801, 13.161], [9.102, 10.183, 6.434], [2.8, 1.732, 5.098], [9.939, 0.973, 8.663], [11.215, 8.162, 23.216], [5.922, 8.063, 19.745], [9.424, 2.778, 19.89], [7.715, 2.914, 23.218], [2.426, 5.308, 19.986], [2.468, 4.207, 23.59], [4.215, 1.439, 21.829], [7.863, 10.522, 18.045], [11.214, 9.414, 21.632], [4.215, 2.913, 23.216], [6.146, 1.226, 18.061], [11.193, 9.079, 19.487], [2.577, 6.624, 16.096], [9.44, 6.526, 18.167], [9.465, 1.768, 23.643], [4.215, 6.69, 21.831], [7.716, 6.689, 21.83], [9.464, 9.457, 23.59], [9.466, 5.577, 22.118], [9.524, 10.539, 20.012], [11.216, 6.691, 21.827], [2.464, 1.766, 23.641], [2.256, 1.229, 18.21], [7.616, 5.271, 18.024], [11.105, 10.457, 17.899], [11.216, 3.934, 19.503], [4.215, 8.163, 23.218], [5.965, 1.767, 23.642], [2.34, 10.578, 19.951], [11.124, 7.764, 17.898], [11.215, 1.44, 21.83], [4.162, 0.426, 18.191], [7.749, 7.782, 17.954], [5.966, 7.017, 23.642], [6.034, 6.635, 18.276], [7.714, 9.412, 21.634], [11.214, 4.164, 21.636], [6.037, 10.598, 19.903], [7.744, 9.126, 19.516], [9.438, 1.363, 18.48], [7.716, 8.162, 23.217], [2.564, 8.087, 19.495], [11.282, 5.224, 17.997], [5.961, 4.208, 23.591], [9.462, 4.209, 23.592], [5.789, 6.949, 16.167], [7.715, 1.44, 21.83], [5.777, 2.821, 19.35], [9.468, 7.016, 23.643], [5.965, 0.326, 22.117], [9.471, 8.006, 19.762], [2.68, 2.854, 19.296], [4.215, 4.163, 21.632], [4.229, 4.142, 19.573], [7.665, 3.902, 19.468], [2.464, 0.327, 22.115], [5.989, 5.318, 20.003], [5.965, 5.577, 22.118], [5.964, 9.457, 23.591], [9.464, 0.328, 22.117], [7.715, 4.162, 21.634], [9.58, 6.161, 16.13], [4.236, 9.344, 19.51], [2.463, 9.458, 23.588], [4.231, 5.478, 18.075], [9.478, 5.275, 19.881], [4.215, 9.412, 21.633], [11.215, 2.913, 23.218], [2.347, 6.567, 18.06], [2.464, 5.577, 22.118], [2.464, 7.017, 23.642], [7.827, 2.499, 17.928], [9.749, 8.177, 15.388], [11.448, 4.991, 15.42], [5.315, 8.379, 14.139], [2.517, 1.476, 16.148], [3.196, 3.883, 14.77], [3.358, 9.428, 15.62], [1.821, 7.666, 14.474], [3.903, 2.342, 15.332], [7.614, 6.168, 15.313], [4.534, 1.502, 14.008], [5.932, 10.138, 16.346], [4.511, 5.489, 15.235], [4.455, 8.198, 17.737], [4.921, 8.773, 15.966], [5.174, 2.472, 16.604], [11.079, 2.488, 18.007], [1.102, 10.156, 15.538]]}, "run_times": ["melt and quench of 2 cells with the learned potential PET-MAD, 64 runs (161 atoms): 1,907 to 6,423 s each on 4 vCPUs (AMD EPYC, Intel Xeon).", "r²SCAN relaxation, 124 runs (161 atoms): 119 to 1,151 s each on 16 vCPUs (AMD EPYC, Intel Xeon).", "HSE06 single point, 4 runs (161 atoms): 482 to 932 s each on 16 vCPUs (AMD EPYC, Intel Xeon)."]}